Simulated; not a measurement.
{"formula": "LaPdIn2", "space_group": "Cmcm", "property": "shifts of the vibrations at Γ with pressure", "method": {"name": "harmonic modes at Γ, from force constants by perturbation theory in r²SCAN, in cells with 2% less and more volume, with the shape and atoms relaxed", "program": "The DFT code, with our own scripts for the modes and their slopes", "known_error": "In our only test on a metal, Sb, the slope was nearly twice the measured one, while in 14 insulators without moments, half of 62 measured slopes, all under 10 cm⁻¹ per GPa, were met within 0.4."}, "notes": ["A Grüneisen parameter is −d ln ν/d ln V, and a slope is that times the frequency over the bulk modulus, both at zero pressure and 0 K.", "In our tests, two codes' Grüneisen parameters differed by up to 0.15 for lines above 170 cm⁻¹, and mostly by up to 0.4 for those from 90 to 150, and none under 90 was compared. For a line near 90 cm⁻¹ that pressure softens fast, they were −5.9 and −4.4.", "In our tests on 20 non-magnetic metals in r²SCAN, 1.5 times the k-points along each axis changed the highest line's Grüneisen parameter by 3% or less in 18, and by 10 and 14% in the other two.", "The k-points can move a metal's low modes far: in our tests a denser mesh raised one by half in one metal, and made a large imaginary one real in another."], "caution": "Some of these results are doubtful; see the notes after them.", "structure": {"cell": {"a": 4.679, "b": 10.833, "c": 7.528}, "sites": [["La", "4c", 0, 0.0755, 0.25], ["Pd", "4c", 0, 0.7941, 0.25], ["In", "8f", 0, 0.3596, 0.0512]], "relaxed_in": "r²SCAN", "starting_structure": "a measured one from the Crystallography Open Database"}, "values": {"highest_mode_slope_cm-1_per_GPa": 3.7, "highest_mode_gruneisen_parameter": 1.8, "least_gruneisen_parameter_of_modes_from_50_cm-1": 1.5, "modes": [{"frequency_cm-1": 67, "symmetry": "B1g", "allowed_in": "Raman", "gruneisen_parameter": 2.1, "slope_cm-1_per_GPa": 1.9, "kinetic_energy_and_motion": "In 49%, Pd 38%"}, {"frequency_cm-1": 68, "symmetry": "Ag", "allowed_in": "Raman", "gruneisen_parameter": 2.7, "slope_cm-1_per_GPa": 2.4, "kinetic_energy_and_motion": "La 60%, In 22%, Pd 18%"}, {"frequency_cm-1": 74, "symmetry": "B1u", "allowed_in": "infrared", "gruneisen_parameter": 1.5, "slope_cm-1_per_GPa": 1.5, "kinetic_energy_and_motion": "In 69%, La 20%"}, {"frequency_cm-1": 75, "symmetry": "B3g", "allowed_in": "Raman", "gruneisen_parameter": 1.9, "slope_cm-1_per_GPa": 1.9, "kinetic_energy_and_motion": "In 55%, La 30%"}, {"frequency_cm-1": 87, "symmetry": "Ag", "allowed_in": "Raman", "gruneisen_parameter": 2.5, "slope_cm-1_per_GPa": 2.9, "kinetic_energy_and_motion": "Pd 70%, In 26%"}, {"frequency_cm-1": 97, "symmetry": "B1g", "allowed_in": "Raman", "gruneisen_parameter": 2.5, "slope_cm-1_per_GPa": 3.2, "kinetic_energy_and_motion": "La 70%, Pd 30%"}, {"frequency_cm-1": 97, "symmetry": "Au", "allowed_in": "neither Raman nor infrared", "gruneisen_parameter": 1.9, "slope_cm-1_per_GPa": 2.5, "kinetic_energy_and_motion": "In 100%"}, {"frequency_cm-1": 100, "symmetry": "B1u", "allowed_in": "infrared", "gruneisen_parameter": 1.8, "slope_cm-1_per_GPa": 2.4, "kinetic_energy_and_motion": "La 44%, In 38%, Pd 18%"}, {"frequency_cm-1": 101, "symmetry": "B3g", "allowed_in": "Raman", "gruneisen_parameter": 2.1, "slope_cm-1_per_GPa": 2.8, "kinetic_energy_and_motion": "In 62%, Pd 24%"}, {"frequency_cm-1": 107, "symmetry": "B3u", "allowed_in": "infrared", "gruneisen_parameter": 2.6, "slope_cm-1_per_GPa": 3.7, "kinetic_energy_and_motion": "La 60%, Pd 37%"}, {"frequency_cm-1": 108, "symmetry": "B2u", "allowed_in": "infrared", "gruneisen_parameter": 2.5, "slope_cm-1_per_GPa": 3.6, "kinetic_energy_and_motion": "Pd 77%, In 16%"}, {"frequency_cm-1": 109, "symmetry": "B2g", "allowed_in": "Raman", "gruneisen_parameter": 1.6, "slope_cm-1_per_GPa": 2.4, "kinetic_energy_and_motion": "In 100%"}, {"frequency_cm-1": 113, "symmetry": "B2u", "allowed_in": "infrared", "gruneisen_parameter": 2.2, "slope_cm-1_per_GPa": 3.4, "kinetic_energy_and_motion": "La 57%, In 43%"}, {"frequency_cm-1": 124, "symmetry": "B3g", "allowed_in": "Raman", "gruneisen_parameter": 1.7, "slope_cm-1_per_GPa": 2.8, "kinetic_energy_and_motion": "La 50%, In 45%"}, {"frequency_cm-1": 136, "symmetry": "B3u", "allowed_in": "infrared", "gruneisen_parameter": 2.0, "slope_cm-1_per_GPa": 3.5, "kinetic_energy_and_motion": "In 48%, Pd 41%"}, {"frequency_cm-1": 139, "symmetry": "B3g", "allowed_in": "Raman", "gruneisen_parameter": 1.9, "slope_cm-1_per_GPa": 3.5, "kinetic_energy_and_motion": "Pd 56%, In 38%"}, {"frequency_cm-1": 140, "symmetry": "B1u", "allowed_in": "infrared", "gruneisen_parameter": 1.8, "slope_cm-1_per_GPa": 3.3, "kinetic_energy_and_motion": "Pd 49%, In 45%"}, {"frequency_cm-1": 143, "symmetry": "Ag", "allowed_in": "Raman", "gruneisen_parameter": 2.4, "slope_cm-1_per_GPa": 4.6, "kinetic_energy_and_motion": "In 66%, La 31%"}, {"frequency_cm-1": 146, "symmetry": "B2u", "allowed_in": "infrared", "gruneisen_parameter": 1.9, "slope_cm-1_per_GPa": 3.6, "kinetic_energy_and_motion": "In 93%"}, {"frequency_cm-1": 148, "symmetry": "B1g", "allowed_in": "Raman", "gruneisen_parameter": 1.8, "slope_cm-1_per_GPa": 3.6, "kinetic_energy_and_motion": "In 51%, Pd 32%, La 17%"}, {"frequency_cm-1": 153, "symmetry": "Ag", "allowed_in": "Raman", "gruneisen_parameter": 1.8, "slope_cm-1_per_GPa": 3.7, "kinetic_energy_and_motion": "In 86%"}], "bulk_modulus_GPa": 75, "percent_change_of_axes_for_1_percent_of_volume": {"a": 0.14, "b": 0.47, "c": 0.4}}, "ground_state": {"method": "r²SCAN", "program": "dft", "energy_above_hull_meV_per_atom": 4, "magnetic_order": "none"}, "notes_on_the_results": {"notes": ["If it's really a metal, free electrons largely hide the infrared lines.", "A separate calculation of its harmonic spectrum, by frozen waves, found no imaginary mode at its own wavevectors.", "The remaining notes are on the crystal's structure and ground state.", "Learned potentials relaxed some other structures of this formula and put them higher, and DFT didn't calculate them, so one may still be lower."]}, "run_times": {"this_property": ["r²SCAN relaxation in a fixed cell, 8 runs (8 atoms, 540 k-points): from 12 s (2 steps) to 27 s (4 steps) on 16 vCPUs (AMD EPYC), summing to 2.3 min.", "r²SCAN DFPT Γ-point phonons with their ground state, 3 runs (8 atoms, 540 k-points): 9.4 to 10 min each on 16 vCPUs (AMD EPYC), summing to 30 min.", "Together these used 8.6 vCPU-hours."]}}